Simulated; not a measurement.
{"material": "amorphous SiO₂/largely crystalline HfO₂ with an oxide layer of 75% Sn and 25% La", "family": "dipole layers between amorphous silica and largely crystalline hafnia", "design": {"dopant": "Sn", "codopant": "La", "share": 25}, "added_cations_1e14_per_cm2": {"La": 1.81, "Sn": 5.44}, "method": "Learned potentials made this structure. NEP89 quenched the two films, and PET-MAD relaxed them, and then, with every mass set to 25 u, melted the middle of the stack at 5000 K, held it at 3200 K for 4.5 ps, cooled it to 1400 K in 9 ps and then to 100 K, and relaxed it. r²SCAN at 500 eV (PAW, Γ point, dipole correction) then relaxed it for up to 12 steps, towards 0.12 eV/Å. Atoms tagged 0 stayed where the potentials put them, and those tagged 2 moved as one body. The undoped stacks' and crystalline oxides' values were calculated beforehand in the DFT code, with the same PAW files. A threshold shift is the vacuum step of a blank, which is the same stack with a layer of HfO₂, less this stack's.", "check_against_measurements": "This method missed its check: for six elements, differences between mean shifts were 0.32 V off, where 0.25 was allowed and predicting no change gives 0.44. That supports a large change's direction, and not its size. The other quantities are unchecked. No measured shift was compared for Sn.", "limits": "There is no silicon channel, gate metal or fixed charge, and the layer was put at the interface by hand. The potentials have no explicit long-range electrostatics. PET-MAD's energies favour large dipoles more than r²SCAN's do, so it probably exaggerates differences between layers. The slab's free faces can set its gap. The melt's height is fixed by an assumed volume for each oxide, which the added thickness mostly repeats.", "note": "This is one small glass. Its step scatters from glass to glass by 0.6 to 1.2 V, depending on the layer, so only the mean of many is a prediction. A state's shares are as the DFT code divides it among the atoms, and another division would give other shares.", "zero_of_the_shifts": "The blank only adds HfO₂ to HfO₂, which should shift nothing, yet its vacuum step lies 0.26 ± 0.05 V from that of the stack with no layer, for an unknown cause. So the zero of these shifts is unsure by about that much, and those from the blank were mostly more negative than the measured ones. This layer's mean shift is negative from the blank and positive from the stack with no layer, so the calculation doesn't show which way it moves a threshold.", "threshold_shift_of_all_cells_V": {"mean": -0.218, "standard_error": 0.074, "cells": 124, "mean_from_the_stack_with_no_layer": 0.048}, "r2SCAN": {"vacuum_step_hafnia_less_silica_eV": -1.587, "slab_gap_eV": 3.656, "highest_filled_state_shares": {"O": 0.96, "Si": 0.02, "Hf": 0.0, "Sn": 0.01, "La": 0.0}, "lowest_empty_state_shares": {"O": 0.58, "Si": 0.03, "Hf": 0.07, "Sn": 0.31, "La": 0.01}, "threshold_shift_V": 0.249, "largest_force_left_eV_per_angstrom": 0.081, "dopants": {"La": {"effective_coordination_number": 6.83, "oxygen_bond_angstrom": 2.508, "share_of_its_oxygens_on_Si": 0.33, "share_of_its_oxygens_on_Hf": 0.67}, "Sn": {"effective_coordination_number": 4.87, "oxygen_bond_angstrom": 2.019, "share_of_its_oxygens_on_Si": 0.52, "share_of_its_oxygens_on_Hf": 0.48}}, "Si_O_Si_bridges": 39, "oxygens_on_one_Si": 19, "O_O_bonds": 0}, "structure_from_the_learned_potentials": {"cell_angstrom": [10.5, 10.5, 30.0], "elements": "O Si O O O O Si O O O Si O O O Si O O Si O Si O Si O O O Si O Si Si O Si Si O O O O Si O O O O O Si O O O O O Si Si Si Si O O O O O O O O Si O O Si Si Si O O Si O Si O Hf O O O Hf Hf Hf O O O Hf Hf O O O Hf Hf O O Hf O O O O Hf O O Hf Hf Hf O O O O O O Hf O Hf O O O O O Hf O Hf Hf O Hf O Hf O O O O O O Hf O Hf O O O O O Hf Hf O O O O Sn Sn O O O O O O Sn O O O O O O O Sn Sn La La Sn O O", "tags": "10101111011001011011101010001011110111000010000100101010010000010110110022222221112212211212111112211222112221112121212121212121221122121211121111111111111111111111111", "positions_angstrom": [[1.828, 0.586, 16.253], [9.276, 6.598, 9.149], [10.085, 1.173, 10.056], [2.996, 5.014, 5.432], [6.479, 2.158, 11.461], [8.018, 6.277, 13.995], [9.43, 7.791, 11.82], [10.374, 0.263, 12.682], [1.563, 6.036, 7.163], [8.982, 6.59, 10.771], [9.736, 0.077, 11.214], [9.256, 2.443, 7.717], [2.486, 1.594, 9.157], [4.057, 8.906, 11.892], [8.118, 1.306, 7.606], [8.152, 0.329, 11.473], [3.127, 0.394, 13.825], [5.619, 5.34, 8.703], [1.404, 2.164, 11.355], [2.871, 2.068, 10.686], [8.454, 2.675, 13.308], [3.418, 9.474, 7.686], [4.015, 5.512, 12.554], [8.483, 7.932, 8.631], [3.804, 0.922, 11.279], [4.455, 5.193, 6.135], [5.246, 6.572, 5.773], [1.819, 4.564, 6.5], [4.317, 9.98, 10.729], [4.248, 5.209, 7.793], [3.056, 0.437, 17.403], [0.201, 2.688, 10.372], [9.99, 9.018, 10.882], [10.458, 7.323, 12.99], [0.328, 7.123, 9.096], [6.006, 8.053, 14.33], [8.064, 7.576, 17.249], [3.432, 3.503, 11.182], [0.644, 3.569, 9.004], [4.739, 2.2, 7.849], [10.146, 8.079, 6.722], [4.772, 8.794, 7.11], [7.066, 7.381, 13.328], [6.522, 4.073, 8.184], [7.016, 1.912, 6.572], [3.622, 9.763, 9.289], [6.17, 6.789, 8.231], [5.9, 10.193, 10.477], [5.922, 2.996, 7.093], [5.887, 7.631, 6.858], [6.949, 0.904, 10.544], [8.675, 8.676, 7.205], [5.589, 0.063, 14.516], [8.685, 10.321, 7.254], [9.82, 3.612, 11.343], [0.257, 4.085, 6.397], [2.465, 3.141, 7.021], [8.149, 8.462, 12.671], [2.119, 8.528, 7.539], [7.323, 1.287, 9.02], [10.026, 3.853, 7.85], [3.101, 0.407, 6.953], [5.366, 3.873, 5.833], [5.459, 5.536, 11.825], [0.922, 7.451, 7.602], [6.927, 2.996, 12.802], [6.483, 4.478, 12.484], [9.201, 5.213, 8.25], [3.026, 4.209, 12.654], [5.346, 5.285, 10.247], [3.167, 1.871, 7.701], [7.318, 8.254, 6.368], [9.656, 2.408, 23.038], [8.301, 9.412, 24.499], [3.05, 5.908, 24.508], [8.3, 5.908, 24.5], [9.669, 5.907, 23.031], [6.999, 4.155, 24.138], [9.668, 9.409, 23.03], [1.663, 9.351, 20.737], [4.595, 7.473, 19.061], [3.931, 5.933, 21.001], [1.754, 7.658, 24.138], [7.006, 7.658, 24.13], [6.881, 5.972, 19.832], [8.242, 0.672, 22.548], [5.851, 2.41, 24.566], [2.798, 0.687, 20.454], [8.138, 7.569, 20.421], [2.992, 4.15, 22.557], [1.762, 2.426, 20.284], [1.746, 0.66, 24.146], [6.578, 8.129, 17.642], [3.761, 9.431, 17.229], [1.609, 4.998, 19.744], [4.06, 0.848, 18.816], [3.252, 4.101, 20.431], [0.598, 2.408, 24.568], [5.521, 4.156, 22.754], [7.936, 4.324, 20.45], [5.403, 9.406, 18.799], [4.416, 5.908, 23.036], [0.273, 4.156, 22.755], [5.861, 5.913, 24.558], [1.865, 7.816, 18.616], [9.455, 2.718, 20.808], [3.005, 7.66, 22.554], [5.52, 0.662, 22.754], [4.404, 2.41, 23.045], [9.743, 0.183, 18.441], [8.45, 4.014, 16.729], [4.541, 4.245, 18.842], [5.862, 9.407, 24.56], [4.189, 2.314, 20.961], [5.531, 7.66, 22.742], [0.463, 2.913, 17.618], [6.999, 0.661, 24.137], [2.762, 8.405, 14.774], [4.416, 9.41, 23.038], [5.522, 2.417, 18.328], [3.042, 2.411, 24.526], [3.08, 7.715, 20.358], [8.243, 4.149, 22.549], [0.323, 3.559, 19.456], [0.609, 5.912, 24.562], [6.508, 0.595, 18.306], [3.05, 9.411, 24.51], [6.485, 3.729, 17.144], [0.272, 0.662, 22.755], [2.991, 0.672, 22.559], [1.159, 0.391, 14.201], [4.11, 1.662, 16.636], [1.748, 4.155, 24.144], [8.293, 2.41, 24.517], [4.198, 9.446, 20.705], [0.283, 7.659, 22.745], [6.229, 2.458, 14.169], [8.256, 7.66, 22.544], [0.393, 9.171, 19.196], [5.565, 5.946, 17.996], [9.077, 7.813, 18.565], [0.608, 9.406, 24.561], [10.03, 10.386, 15.362], [6.842, 9.104, 20.208], [2.625, 7.62, 16.615], [4.356, 9.097, 13.86], [7.618, 5.994, 17.059], [8.952, 4.219, 18.668], [8.747, 8.109, 15.907], [1.824, 0.18, 18.61], [6.197, 6.934, 12.036], [6.773, 2.782, 19.893], [10.298, 3.647, 13.334], [9.3, 5.883, 20.94], [3.478, 3.264, 13.879], [0.649, 2.234, 14.435], [8.615, 2.065, 16.275], [9.716, 4.684, 15.083], [4.129, 6.335, 16.742], [9.521, 9.181, 20.785], [9.851, 6.765, 14.818], [10.393, 1.208, 16.841], [8.072, 0.7, 20.082], [7.976, 0.408, 14.335], [4.421, 1.732, 14.626], [1.483, 4.642, 12.88], [0.817, 6.91, 16.153]]}, "structure_after_r2SCAN": {"cell_angstrom": [10.5, 10.5, 30.0], "elements": "O Si O O O O Si O O O Si O O O Si O O Si O Si O Si O O O Si O Si Si O Si Si O O O O Si O O O O O Si O O O O O Si Si Si Si O O O O O O O O Si O O Si Si Si O O Si O Si O Hf O O O Hf Hf Hf O O O Hf Hf O O O Hf Hf O O Hf O O O O Hf O O Hf Hf Hf O O O O O O Hf O Hf O O O O O Hf O Hf Hf O Hf O Hf O O O O O O Hf O Hf O O O O O Hf Hf O O O O Sn Sn O O O O O O Sn O O O O O O O Sn Sn La La Sn O O", "tags": "10101111011001011011101010001011110111000010000100101010010000010110110022222221112212211212111112211222112221112121212121212121221122121211121111111111111111111111111", "positions_angstrom": [[1.833, 0.503, 16.039], [9.276, 6.598, 9.149], [10.104, 1.152, 9.967], [2.996, 5.014, 5.432], [6.444, 2.164, 11.421], [8.024, 6.197, 13.79], [9.37, 7.808, 11.741], [10.375, 0.184, 12.554], [1.563, 6.036, 7.163], [8.94, 6.562, 10.751], [9.716, 0.059, 11.104], [9.256, 2.443, 7.717], [2.486, 1.594, 9.157], [4.036, 8.857, 11.81], [8.118, 1.306, 7.606], [8.155, 0.362, 11.435], [3.136, 0.312, 13.686], [5.619, 5.34, 8.703], [1.4, 2.114, 11.343], [2.875, 2.06, 10.677], [8.439, 2.664, 13.235], [3.418, 9.474, 7.686], [3.974, 5.53, 12.532], [8.483, 7.932, 8.631], [3.848, 0.938, 11.254], [4.455, 5.193, 6.135], [5.246, 6.572, 5.773], [1.819, 4.564, 6.5], [4.328, 9.976, 10.707], [4.248, 5.209, 7.793], [3.04, 0.309, 17.165], [0.214, 2.652, 10.334], [9.886, 9.003, 10.747], [10.45, 7.412, 12.88], [0.328, 7.123, 9.096], [5.934, 7.882, 14.272], [7.974, 7.482, 16.978], [3.39, 3.519, 11.133], [0.644, 3.569, 9.004], [4.739, 2.2, 7.849], [10.146, 8.079, 6.722], [4.772, 8.794, 7.11], [7.031, 7.327, 13.235], [6.522, 4.073, 8.184], [7.016, 1.912, 6.572], [3.622, 9.763, 9.289], [6.17, 6.789, 8.231], [5.914, 10.171, 10.472], [5.922, 2.996, 7.093], [5.887, 7.631, 6.858], [6.928, 0.907, 10.527], [8.675, 8.676, 7.205], [5.624, -0.025, 14.262], [8.685, 10.321, 7.254], [9.825, 3.57, 11.296], [0.257, 4.085, 6.397], [2.465, 3.141, 7.021], [8.085, 8.462, 12.61], [2.119, 8.528, 7.539], [7.323, 1.287, 9.02], [10.026, 3.853, 7.85], [3.101, 0.407, 6.953], [5.366, 3.873, 5.833], [5.414, 5.522, 11.795], [0.922, 7.451, 7.602], [6.912, 2.988, 12.758], [6.409, 4.462, 12.486], [9.201, 5.213, 8.25], [3.005, 4.211, 12.613], [5.297, 5.232, 10.229], [3.167, 1.871, 7.701], [7.318, 8.254, 6.368], [9.57, 2.271, 22.736], [8.215, 9.274, 24.196], [2.964, 5.77, 24.206], [8.214, 5.77, 24.198], [9.582, 5.769, 22.729], [6.913, 4.018, 23.835], [9.582, 9.272, 22.727], [1.57, 9.205, 20.476], [4.529, 7.334, 18.78], [3.885, 5.793, 20.708], [1.668, 7.52, 23.836], [6.919, 7.521, 23.827], [6.82, 5.837, 19.523], [8.156, 0.534, 22.246], [5.765, 2.272, 24.264], [2.699, 0.563, 20.176], [8.057, 7.441, 20.133], [2.906, 4.013, 22.255], [1.675, 2.315, 20.045], [1.66, 0.522, 23.843], [6.514, 8.064, 17.367], [3.74, 9.305, 16.964], [1.564, 4.93, 19.477], [3.991, 0.735, 18.568], [3.176, 3.979, 20.152], [0.512, 2.271, 24.266], [5.435, 4.018, 22.451], [7.879, 4.189, 20.149], [5.343, 9.275, 18.548], [4.33, 5.771, 22.734], [0.186, 4.018, 22.453], [5.774, 5.776, 24.256], [1.808, 7.685, 18.342], [9.384, 2.606, 20.508], [2.919, 7.523, 22.252], [5.434, 0.525, 22.451], [4.318, 2.272, 22.743], [9.73, 0.087, 18.192], [8.301, 3.928, 16.444], [4.446, 4.125, 18.556], [5.776, 9.269, 24.257], [4.126, 2.183, 20.646], [5.445, 7.522, 22.44], [0.622, 2.779, 17.43], [6.913, 0.523, 23.835], [2.677, 8.365, 14.577], [4.33, 9.272, 22.735], [5.432, 2.293, 18.104], [2.956, 2.274, 24.224], [3.011, 7.564, 20.07], [8.157, 4.012, 22.247], [0.278, 3.49, 19.19], [0.523, 5.774, 24.26], [6.434, 0.475, 18.061], [2.964, 9.274, 24.208], [6.36, 3.631, 16.889], [0.186, 0.525, 22.452], [2.905, 0.534, 22.257], [1.174, 0.238, 14.044], [4.113, 1.523, 16.407], [1.661, 4.018, 23.842], [8.206, 2.272, 24.215], [4.11, 9.313, 20.412], [0.197, 7.521, 22.443], [6.241, 2.41, 14.121], [8.17, 7.523, 22.242], [0.326, 9.03, 18.921], [5.486, 5.784, 17.715], [8.998, 7.683, 18.284], [0.522, 9.268, 24.259], [10.044, 10.255, 15.209], [6.772, 8.973, 19.948], [2.582, 7.498, 16.379], [4.347, 9.003, 13.759], [7.521, 5.905, 16.779], [8.901, 4.068, 18.341], [8.679, 8.037, 15.658], [1.794, 0.006, 18.35], [6.171, 6.92, 11.924], [6.716, 2.659, 19.623], [10.317, 3.55, 13.265], [9.236, 5.744, 20.633], [3.49, 3.22, 13.784], [0.624, 2.094, 14.331], [8.639, 1.988, 16.1], [9.689, 4.618, 14.937], [4.067, 6.208, 16.45], [9.442, 9.04, 20.499], [9.826, 6.692, 14.633], [10.422, 1.152, 16.621], [8.034, 0.575, 19.786], [8.016, 0.32, 14.177], [4.434, 1.647, 14.427], [1.463, 4.621, 12.869], [0.768, 6.84, 15.956]]}, "run_times": ["melt and quench of 2 cells with the learned potential PET-MAD, 64 runs (167 atoms): 2,199 to 6,487 s each on 4 vCPUs (AMD EPYC, Intel Xeon).", "r²SCAN relaxation, 127 runs (167 atoms): 126 to 1,233 s each on 16 vCPUs (AMD EPYC, Intel Xeon).", "HSE06 single point, 4 runs (167 atoms): 661 to 1,401 s each on 16 vCPUs (AMD EPYC, Intel Xeon)."]}